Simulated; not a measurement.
{"formula": "Ca2CuRh3O8", "space_group": "Cm", "property": "refractive index and optical absorption", "method": {"name": "r²SCAN by independent particles, moved to HSE06's gap, without excitons, local fields, phonons or spin–orbit coupling", "program": "dft", "known_error": "We have no test on magnets, and in our tests on 54 other crystals with direct gaps over 1.2 eV, it missed the refractive index measured below the gap by 3% on average."}, "notes": ["The onsets share the error of HSE06's gap. In our tests on 44 magnetic insulators of 3d metals, HSE06 missed the measured gap, mostly an edge of absorption, by 0.7 eV on average, and was usually too wide.", "The remaining notes are on the crystal's structure and ground state.", "r²SCAN binds monovalent Cu in oxides too weakly against divalent Cu and the metal, by about 0.1 eV for each Cu atom in our test against measurement. So it makes Cu₂O unstable against CuO and Cu, though the real one is stable.", "r²SCAN can choose the wrong magnetic order, or give one to a crystal that really has none."], "caution": "Some of these results are doubtful; see the notes after them.", "values": {"refractive_index_at_long_wavelengths": 3.18, "electronic_permittivity": 10.1, "refractive_index_at_589_nm": 1.9, "refractive_index_at_589_nm_by_polarisation": {"along b": 1.7, "at 6° from a": 1.66, "nearly perpendicular to the ab plane": 2.33}, "birefringence_at_long_wavelengths": 1.065, "birefringence_at_589_nm": 0.671, "abbe_number": null, "onset_of_direct_absorption_at_1_per_μm_eV": 0.86, "onset_above_band_gap_eV": 0.03, "onset_of_direct_absorption_at_10_per_μm_eV": 1.03, "direct_absorption_at_589_nm_per_μm": 12, "efficiency_of_an_ideal_solar_cell_0.5_μm_thick_by_direct_absorption_percent": 26.2}, "structure": {"cell": {"a": 10.469, "b": 6.286, "c": 6.589, "beta": 125.25}, "sites": [["Ca", "2a", 0, 0, 0], ["Ca", "2a", 0.3694, 0, 0.1086], ["Cu", "2a", 0.5632, 0, 0.7154], ["Rh", "2a", 0.0025, 0, 0.4966], ["Rh", "4b", 0.2531, 0.2513, 0.4999], ["O", "2a", 0.2424, 0, 0.6918], ["O", "2a", 0.2635, 0, 0.3161], ["O", "2a", 0.738, 0, 0.6872], ["O", "2a", 0.7651, 0, 0.3114], ["O", "4b", 0.0205, 0.2206, 0.2967], ["O", "4b", 0.4952, 0.2788, 0.7114]], "relaxed_in": "r²SCAN", "starting_structure": "a calculated one from the Alexandria database"}, "ground_state": {"method": "r²SCAN", "program": "dft", "energy_above_hull_meV_per_atom": 69, "magnetic_order": "antiferromagnetic"}, "notes_on_the_results": {"notes": ["Every transition is moved up by 0.61 eV, which makes the least direct gap 0.84 eV, as in HSE06. That is also its band gap, to within 0.02 eV.", "The transition across r²SCAN's least direct gap is forbidden or nearly so: its Kane energy 2|p|²/m is under 0.01 eV. No transition at that point up to 3.0 eV higher has a mean Kane energy of 1 eV.", "Some polarisation reaches 1 per μm at 0.84 eV, and at 0.98 eV all of them do, a spread of 0.14 eV. The first polarisation lies at 14° from a and the last nearly perpendicular to the ab plane, 85° apart.", "Up to 8 eV, the mean ε₂, smoothed, has peaks of 14 at 1.3 eV, 4.8 at 4.3 eV and 7.2 at 6.8 eV.", "Light of 589 nm lies above the direct gap, so the index there is the real part of a complex one, which we haven't tested and which can change fast with the wavelength. The mean index rises by 0.9426 from 656 to 486 nm, for an Abbe number of 0.9, which doesn't count, since the crystal absorbs at or near those wavelengths.", "Sunlight (AM1.5G) offers 52.8 mA/cm² above the band gap of 0.83 eV, of which a film 500 nm thick on a mirror, with no reflection at its front, absorbs 52.0. With only the radiative loss of a perfect absorber with that gap, a film's efficiency would be 26.2%. That is as uncertain as the absorption near the edge.", "The shift exceeds the gap that it corrects, so the strength of the absorption near the edge is uncertain. Where that absorption is strong, the index is uncertain too, even at long wavelengths. In a magnet one shift for all transitions is crude, and those within an ion's own shell, which colour many such crystals, are missing.", "HSE06 can hold up moments and open a false gap in a compound of a 4d or 5d metal that is really a metal, as many ruthenates and molybdates are.", "The remaining notes are on the crystal's structure and ground state.", "The crystal's relaxation began in space group R3m with 14 atoms in the primitive cell, and didn't keep that symmetry.", "Without a U, the gap in r²SCAN of a compound with moments on an open d shell can be several times too narrow.", "The ground state leaves out spin–orbit coupling, which is strong on Rh, and can change or remove the moments, and with them the order and any gap."]}, "run_times": {"this_property": ["HSE06 single point with band energies, 2 runs (28 atoms, 24 k-points, spin-polarised): 2.5 min (bands at 4 k-points) and 3.1 min (bands at 5 k-points) on 16 vCPUs (AMD EPYC).", "PBEsol+U single point, 6 runs (28 atoms, 9 k-points, spin-polarised): 18 to 28 s each on 4 vCPUs (AMD EPYC), summing to 2.2 min.", "PBEsol+U search for the lowest filling of the orbitals (28 atoms, 9 k-points, spin-polarised, light settings): 76 s on 4 vCPUs (AMD EPYC).", "HSE06 single point with band energies (28 atoms, 24 k-points, bands at 4 k-points, spin-polarised): 11 min on 16 vCPUs (AMD EPYC).", "r²SCAN single point with independent-particle optics, 2 runs (28 atoms, 256 k-points, spin-polarised): 2.1 min (1 k-point for the optics, 82 empty bands) and 83 min (129 empty bands) on 16 vCPUs (AMD EPYC).", "Together these used 27 vCPU-hours."]}}